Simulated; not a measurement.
{"formula": "Dy3NSe3", "space_group": "Pnma", "property": "electric field gradients and quadrupole couplings", "method": {"name": "r²SCAN", "program": "our DFT code", "known_error": "In our tests on 74 crystals, 83 quadrupole couplings of various elements lay typically 10% from the measured ones, and within 25% four times in five, though small ones can be far off."}, "notes": ["The gradients are for atoms at rest. Vzz is the tensor's principal value of largest size. A coupling is the size of eQVzz/h, for the isotope's tabulated quadrupole moment Q (Stone, IAEA, INDC(NDS)-0833, 2021). A site's number counts its element's sites in the structure's order.", "Any hyperfine field from the 4f moments of Dy is left out.", "The remaining notes are on the crystal's structure and ground state.", "A real form can lie above another if it is made at high pressure or temperature. DFT can also misrank two forms, as r²SCAN puts rutile above anatase, and hcp Co above bcc.", "Dy is calculated as trivalent, with its 4f electrons held in the core, so their moment and levels are left out. Its PAW file is pslibrary's, regenerated with an added f projector that was set by agreement with VASP.", "The gap in r²SCAN is typically 20 to 30% too narrow, by our tests."], "caution": "The crystal's structure or ground state is in some doubt; see the notes after the results.", "structure": {"cell": {"a": 12.515, "b": 3.93, "c": 13.151}, "sites": [["Dy", "4c", 0.0449, 0.25, 0.1496], ["Dy", "4c", 0.0602, 0.25, 0.6337], ["Dy", "4c", 0.2008, 0.25, 0.8566], ["N", "4c", 0.0336, 0.25, 0.7967], ["Se", "4c", 0.0981, 0.25, 0.3988], ["Se", "4c", 0.2777, 0.25, 0.1868], ["Se", "4c", 0.3711, 0.25, 0.4927]], "relaxed_in": "r²SCAN", "starting_structure": "a calculated one from the Materials Project"}, "values": {"sites": {"Dy1": {"Vzz_1e21_V_per_m2": null}, "Dy2": {"Vzz_1e21_V_per_m2": null}, "Dy3": {"Vzz_1e21_V_per_m2": null}, "N": {"Vzz_1e21_V_per_m2": -1.15, "asymmetry": 0.31, "Vzz_axis": "towards a neighbouring Dy", "isotope": "14N", "quadrupole_coupling_size_MHz": 0.568, "highest_NQR_line_MHz": 0.47}, "Se1": {"Vzz_1e21_V_per_m2": -2.44, "asymmetry": 0.19}, "Se2": {"Vzz_1e21_V_per_m2": -3.9, "asymmetry": 0.0}, "Se3": {"Vzz_1e21_V_per_m2": -5.37, "asymmetry": 0.68}}}, "ground_state": {"method": "r²SCAN", "program": "our DFT code", "energy_above_hull_meV_per_atom": 12, "magnetic_order_without_4f_moments": "none"}, "notes_on_the_results": {"notes": ["In 10²¹ V/m², Vzz comes out as −19.8 (asymmetry 0.78) at Dy1, −14.6 (asymmetry 0.03) at Dy2 and −6.32 (asymmetry 0.38) at Dy3. That isn't given as a value, since the 4f electrons are frozen as a round shell, which leaves out their own gradient.", "By Löwdin's projections, N's p orbital along the axis of Vzz holds 1.42 electrons, and the two across it 1.40 each on average. These counts move charge from anions to cations, so they compare only between sites with like neighbours, and to about 0.03 electron. In our tests an imbalance of under 0.2 electron followed the gradient poorly.", "The remaining notes are on the crystal's structure and ground state.", "The crystal lies 12 meV per atom above another structure of this formula, one built by analogy with a form of Ho₃NSe₃, in space group C2/c."]}, "run_times": {"this_property": ["Our DFT code, r²SCAN single point with electric field gradients (28 atoms, 56 k-points): 21 s on 16 vCPUs (AMD EPYC).", "Our DFT code, r²SCAN single point (28 atoms, 56 k-points): 29 s on 16 vCPUs (AMD EPYC).", "Together these used 13 vCPU-minutes."]}}